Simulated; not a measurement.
{"formula": "KScGeS4", "space_group": "P2_1/m", "property": "spin–orbit splittings at the band edges", "method": {"name": "r²SCAN with spin–orbit coupling", "program": "dft", "known_error": "In our tests on 11 semiconductors with no atom heavier than tellurium, r²SCAN's split-off energies were typically 5% under the measured ones (in Carrier and Wei, arXiv:cond-mat/0403409), while its gaps are usually too narrow, and its spin splittings have had only one test against measurement (Sakano et al., arXiv:1205.3005)."}, "notes": ["The bands, and so the gap, were made self-consistent with spin–orbit coupling, with no atom moved.", "The crystal has an inversion, which with time reversal keeps every level twofold, so no band's spins are split.", "Coordinates of k are in the reciprocal axes of the conventional cell.", "The remaining notes are on the crystal's structure and ground state.", "The gap in r²SCAN+rVV10 is typically 20 to 30% too narrow, by our tests."], "structure": {"cell": {"a": 6.223, "b": 6.593, "c": 8.496, "beta": 108.26}, "sites": [["K", "2e", 0.2566, 0.25, 0.4463], ["Sc", "2e", 0.2814, 0.25, 0.9499], ["Ge", "2e", 0.7343, 0.25, 0.8359], ["S", "2e", 0.9387, 0.25, 0.6705], ["S", "2e", 0.9689, 0.25, 0.0869], ["S", "4f", 0.4891, 0.5046, 0.7991]], "relaxed_in": "r²SCAN+rVV10", "starting_structure": "a calculated one from the Alexandria database"}, "values": {"r²SCAN_gap_without_the_coupling_eV": 1.95, "r²SCAN_gap_with_the_coupling_eV": 1.95, "valence_top_at": "Γ", "conduction_bottom_at": "zone-boundary point k = (0.5, 0, −0.5)", "valence_spin_splitting_meV": 0, "valence_spin_splitting_coefficient_α_eV_Å": 0, "conduction_spin_splitting_meV": 0, "conduction_spin_splitting_coefficient_α_eV_Å": 0}, "ground_state": {"method": "r²SCAN+rVV10", "program": "dft", "energy_above_hull_meV_per_atom": 43, "magnetic_order": "none"}, "notes_on_the_results": {"notes": ["Without the coupling, neither edge is a threefold level that lies clear of the other bands, so no split-off energy is given."]}, "run_times": {"this_property": ["r²SCAN single point, 2 runs (14 atoms): 13 s (30 k-points) and 26 s (120 k-points) on 4 vCPUs (Intel Xeon).", "r²SCAN single point with band energies (14 atoms, 30 k-points, bands at 77 k-points): 12 s on 16 vCPUs (Intel Xeon).", "r²SCAN single point with band energies (14 atoms, 30 k-points, bands at 26 k-points): 18 s on 4 vCPUs (Intel Xeon).", "r²SCAN+SOC single point with band energies (14 atoms, 30 k-points, with a search for the band edges over many further k-points): 25 s on 16 vCPUs (Intel Xeon).", "Together these used 14 vCPU-minutes."]}}